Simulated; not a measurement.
{"formula": "Sr5Zn3", "space_group": "P4/mmm", "property": "electric field gradients and quadrupole couplings", "method": {"name": "r²SCAN", "program": "dft", "known_error": "In our tests on 74 crystals, 83 quadrupole couplings of various elements lay typically 10% from the measured ones, and within 25% four times in five, though small ones can be far off."}, "notes": ["The gradients are for atoms at rest. Vzz is the tensor's principal value of largest size. A coupling is the size of eQVzz/h, for the isotope's tabulated quadrupole moment Q (Stone, IAEA, INDC(NDS)-0833, 2021). A site's number counts its element's sites in the structure's order."], "caution": "Some of these results are doubtful; see the notes after them.", "structure": {"cell": {"a": 3.941, "c": 18.234}, "sites": [["Sr", "1a", 0, 0, 0], ["Sr", "2g", 0, 0, 0.2079], ["Sr", "2h", 0.5, 0.5, 0.3972], ["Zn", "1b", 0, 0, 0.5], ["Zn", "2h", 0.5, 0.5, 0.1078]], "relaxed_in": "r²SCAN", "starting_structure": "a calculated one from the Alexandria database"}, "values": {"sites": {"Sr1": {"Vzz_1e21_V_per_m2": 1.46, "asymmetry": 0.0, "isotope": "87Sr", "quadrupole_coupling_size_MHz": 10.8, "highest_NQR_line_MHz": 1.8}, "Sr2": {"Vzz_1e21_V_per_m2": 0.2, "asymmetry": 0.0, "isotope": "87Sr", "quadrupole_coupling_size_MHz": 1.44, "highest_NQR_line_MHz": 0.24}, "Sr3": {"Vzz_1e21_V_per_m2": 0.22, "asymmetry": 0.0, "isotope": "87Sr", "quadrupole_coupling_size_MHz": 1.6, "highest_NQR_line_MHz": 0.267}, "Zn1": {"Vzz_1e21_V_per_m2": 0.06, "asymmetry": 0.0, "Vzz_axis": "along c", "isotope": "67Zn", "quadrupole_coupling_size_MHz": 0.189, "highest_NQR_line_MHz": 0.057}, "Zn2": {"Vzz_1e21_V_per_m2": 0.26, "asymmetry": 0.0, "Vzz_axis": "along c", "isotope": "67Zn", "quadrupole_coupling_size_MHz": 0.755, "highest_NQR_line_MHz": 0.227}}}, "ground_state": {"method": "r²SCAN", "program": "dft", "energy_above_hull_meV_per_atom": 12, "magnetic_order": "none"}, "notes_on_the_results": {"notes": ["At Zn1, a coarser mesh of k-points changes the gradient by 38%.", "At Zn2, a coarser mesh of k-points changes the gradient by 13%.", "At Sr1, Sr2 and Sr3, a coarser mesh of k-points may change the gradient by up to a quarter, or by 0.04 × 10²¹ V/m² where it is small."]}, "run_times": {"this_property": ["r²SCAN single point with electric field gradients (8 atoms, 1,350 k-points): 14 s on 16 vCPUs (AMD EPYC).", "r²SCAN single point with electric field gradients (8 atoms, 676 k-points): 27 s on 4 vCPUs (AMD EPYC).", "Together these used 5.5 vCPU-minutes."]}}